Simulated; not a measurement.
{"material": "amorphous C₄₉H₂₄Si₁₇N₁₀ at 1.893 g/cm³", "nominal_atomic_percent": {"C": 49.0, "H": 24.0, "N": 10.0, "Si": 17.0}, "how_its_cells_were_made": "Learned potentials (NEPs) cooled 6 melts of about 120 atoms (starting temperature 3500 to 4000 K) at 7.7 to 35 K/ps, at the stated density. Of several coolings of each, the amorphous one of lowest energy was annealed by the learned potential PET-MAD. The amorphous ones were 6 from NEP89. VASP, in r²SCAN+rVV10 without spin, then relaxed each glass's atoms at 0 K. Springs hindered gas molecules from forming while it was hot. The density is an input. So fast a quench leaves far more dangling bonds than a real film has, and the composition may really crystallise or unmix.", "cell": "Number 3 of 6. One cell's values scatter about the glass's.", "atoms_in_the_cell": {"C": 58, "H": 28, "N": 12, "Si": 20}, "structure": {"method": "A learned potential's quench, last relaxed in r²SCAN+rVV10 by our DFT code.", "cubic_cell_side_angstrom": 10.846, "positions_angstrom": {"C": [[5.74, 5.83, 5.1], [5.5, 7.12, 4.49], [0.25, 0.56, 3.99], [8.3, 8.97, 5.79], [8.36, 0.78, 3.06], [8.56, 5.53, 0.85], [8.45, 2.5, 0.45], [3.71, 8.74, 7.43], [5.1, 4.04, 7.42], [0.49, 7.01, 6.41], [1.61, 7.07, 1.26], [3.9, 6.17, 2.95], [10.54, 1.22, 0.14], [0.96, 5.62, 6.66], [10.83, 1.11, 2.74], [6.6, 5.7, 6.27], [10.08, 10.63, 4.58], [8.96, 6.49, 7.02], [7.39, 7.92, 5.81], [2.84, 4.24, 3.89], [2.08, 8.33, 9.96], [10.02, 7.38, 6.49], [10.27, 1.17, 9.52], [0.61, 4.07, 1.24], [6.95, 9.44, 8.83], [5.3, 3.24, 4.68], [5.02, 4.72, 4.61], [9.49, 1.19, 2.3], [7.71, 10.12, 5.05], [6.46, 9.54, 4.43], [1.57, 8.04, 6.18], [4.09, 4.16, 8.53], [5.67, 10.33, 3.43], [8.93, 7.46, 2.46], [9.44, 1.66, 0.92], [8.72, 10.8, 4.16], [10.56, 9.57, 5.43], [4.42, 9.13, 8.52], [1.53, 0.65, 4.69], [4.65, 7.23, 3.39], [8.27, 9.65, 9.21], [10.38, 2.48, 8.75], [1.95, 10.38, 5.37], [9.38, 6.32, 1.6], [2.31, 8.37, 7.49], [9.29, 5.54, 7.96], [6.31, 8.24, 4.92], [3.97, 5.0, 3.7], [1.89, 3.7, 4.51], [0.54, 3.36, 8.9], [1.22, 7.8, 0.03], [9.62, 8.69, 6.0], [1.07, 9.31, 5.57], [1.57, 8.38, 8.63], [6.14, 4.96, 7.37], [5.93, 2.73, 3.59], [7.63, 6.69, 6.41], [5.75, 9.7, 8.54]], "H": [[4.64, 10.5, 3.78], [0.85, 5.93, 9.41], [9.02, 7.21, 3.52], [9.55, 8.35, 2.3], [10.14, 4.85, 4.51], [6.46, 5.39, 8.32], [1.53, 10.25, 1.39], [2.05, 5.58, 6.64], [9.03, 4.7, 0.32], [4.18, 8.75, 6.45], [7.88, 7.73, 2.27], [0.5, 8.19, 8.52], [5.52, 9.76, 2.51], [6.2, 3.51, 2.86], [2.9, 10.4, 5.9], [4.6, 8.17, 2.85], [10.58, 3.47, 1.47], [8.5, 9.42, 10.26], [8.79, 3.0, 10.38], [8.49, 4.94, 8.38], [8.67, 3.53, 6.58], [0.03, 0.39, 9.03], [3.34, 4.93, 8.25], [7.49, 1.97, 5.19], [2.32, 7.59, 5.51], [1.66, 7.71, 2.16], [9.02, 9.25, 8.52], [0.17, 7.74, 10.57]], "N": [[5.66, 1.46, 1.15], [2.62, 1.74, 0.98], [8.62, 1.04, 7.26], [3.27, 4.55, 0.48], [6.93, 1.43, 9.44], [6.12, 4.03, 10.75], [4.03, 10.12, 0.53], [1.74, 2.97, 9.57], [5.71, 1.18, 6.87], [3.04, 2.24, 6.83], [4.17, 1.42, 9.44], [0.13, 2.73, 6.04]], "Si": [[3.26, 6.12, 1.23], [2.05, 3.31, 0.44], [7.3, 0.89, 6.16], [5.08, 6.94, 10.78], [5.56, 0.87, 8.58], [8.47, 0.75, 8.98], [4.08, 0.92, 0.4], [0.3, 5.74, 1.47], [1.12, 0.82, 1.27], [4.58, 4.73, 10.19], [6.71, 2.35, 0.1], [3.82, 8.94, 10.28], [3.12, 2.58, 8.6], [4.76, 2.6, 6.34], [0.36, 4.33, 5.39], [9.59, 2.48, 7.07], [0.23, 5.13, 8.32], [1.76, 2.18, 5.63], [6.76, 5.49, 0.55], [6.41, 1.1, 2.75]]}}, "density": {"method": "It's an input.", "g_per_cm3": 1.89}, "pressure": {"method": "The static pressure at that density, in r²SCAN+rVV10 by our DFT code.", "known_error": "It was within 1.5 GPa of VASP's in 19 films. It depends on the quench, and isn't a prediction of a deposited film's stress.", "gpa": -0.5}, "thermal_conductivity": {"method": "Calculated by the harmonic theory of Allen and Feldman, in r²SCAN+rVV10 without spin, by our plane-wave PAW DFT code. That relaxed the cell's atoms again at its volume, to 0.003 eV/Å, and found its force constants by perturbation theory, at 500 eV and the k-point (¼, ¼, ¼). They were interpolated to 4×4×4 wavevectors. The long-ranged forces of the Born charges are left out in this cell, where the filled and empty levels at that k-point, which may be a defect's, lie within 0.5 eV, and the levels there are smeared by 0.05 eV. A mode's diffusivity sums its couplings to the others by the heat flux, and we gave that sum's delta function a Gaussian's standard deviation of 2.1 meV, which is four spacings of the lower half of the modes. The modes have Bose–Einstein statistics, and the structure is frozen at every temperature. Anharmonicity, the long free paths of sound waves, any electrons' heat and a film's interfaces are left out.", "known_error": "It failed its check, and can read far too low. For 17 films of silicon nitride, silicon and carbon at room temperature, it gave a median 0.7 of the measured value, and 0.4 to 1.0 for eight in ten. It told them apart no better than one constant does. Hydrogenated silicon came out at a third of the measured value, and a bulk diamond-like carbon at under a tenth. Three carbon films read 0.8 to 1.5 at room temperature, and 0.4 to 0.9 at 100 K.", "at_300_k_w_per_m_k": 0.796, "along_x_y_and_z_at_300_k_w_per_m_k": [0.961, 0.785, 0.643], "by_temperature_w_per_m_k": {"100 K": 0.333, "150 K": 0.503, "200 K": 0.631, "250 K": 0.726, "300 K": 0.796, "400 K": 0.891, "500 K": 0.947, "600 K": 0.983}}, "run_times": ["r²SCAN+rVV10 relaxation, perturbation theory and Allen–Feldman sums in our DFT code (118 atoms): 553 s on 16 vCPUs (AMD EPYC)."]}